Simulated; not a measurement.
{"formula": "Zr3Co8Al", "space_group": "R3m", "property": "plasma frequency and Fermi velocity", "method": {"name": "r²SCAN", "program": "The DFT code and BoltzTraP2 26.3.1", "known_error": "In our tests on 28 metals, its plasma frequencies missed the measured ones by 13% in the median and were mostly too high, most of all in the magnets Fe and FeSn, at 1.7 and 2.6 times the measured."}, "notes": ["BoltzTraP2 interpolated the bands from 396 irreducible k-points. The sums over the Fermi surface are at 300 K, without spin–orbit coupling. The plasma frequency is Drude's, unscreened. All electrons are taken to have one mean free path λ, which isn't calculated. Correlations that make electrons heavier are left out.", "These are the figures of the magnetic order that is given, and can change much with that order.", "The remaining notes are on the crystal's structure and ground state.", "r²SCAN puts the magnetic metals Cr, Fe and Co too low in energy beside many of their compounds, so one that has been made can seem unstable, most of all where that element is among its competing phases.", "r²SCAN can give a metal moments that are too large, or that the real one lacks, and can choose the wrong order."], "structure": {"cell": {"a": 4.852, "c": 23.8}, "sites": [["Zr", "3a", 0, 0, 0], ["Zr", "3a", 0, 0, 0.1272], ["Zr", "3a", 0, 0, 0.5087], ["Co", "3a", 0, 0, 0.3163], ["Co", "3a", 0, 0, 0.8163], ["Co", "9b", 0.1658, 0.8342, 0.9], ["Co", "9b", 0.167, 0.833, 0.3987], ["Al", "3a", 0, 0, 0.6314]], "relaxed_in": "r²SCAN", "starting_structure": "a calculated one from the Materials Project"}, "values": {"plasma_frequency_eV": 2.66, "rms_fermi_velocity_1e5_m_per_s": 1.94, "resistivity_times_mean_free_path_1e-16_ohm_m2": 16.4, "lowest_plasma_frequency_eV": 2.61, "highest_plasma_frequency_eV": 2.77, "resistivity_times_mean_free_path_along_best_axis_1e-16_ohm_m2": 16.0, "resistivity_times_mean_free_path_along_worst_axis_1e-16_ohm_m2": 16.5, "spin_polarisation_of_current_percent": 46}, "ground_state": {"method": "r²SCAN", "program": "dft", "energy_above_hull_meV_per_atom": 65, "magnetic_order": "ferromagnetic"}, "notes_on_the_results": {"notes": ["The plasma frequency is 2.61 eV in the ab plane and 2.77 along c, with a root mean square of 2.66.", "The resistivity times λ is 16.5 × 10⁻¹⁶ Ω m² in the ab plane and 16.0 along c, with a harmonic mean of 16.4.", "The mean plasma frequency is 2.27 eV for the majority spin and 1.39 eV for the minority spin, which add in squares. In these sums the two spins have 0.26 and 0.71 states per eV and atom, with root-mean-square velocities of 3.21 and 1.18 × 10⁵ m/s. With one relaxation time, the current's spin polarisation is 46%, in favour of the majority spin."]}, "run_times": {"this_property": ["r²SCAN single point with band energies, 5 runs (12 atoms, 784 k-points, spin-polarised): from 61 s (bands at 58 k-points) to 2.2 min (bands at 320 k-points) on 16 vCPUs (Intel Xeon), summing to 8.2 min.", "BoltzTraP2, band interpolation and Boltzmann transport, 3 runs (12 atoms, 20 bands): from 6 s (58 irreducible k-points) to 7 s (396 irreducible k-points) on 4 vCPUs (Intel Xeon), summing to 19 s.", "Together these used 2.2 vCPU-hours."]}}